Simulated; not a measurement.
{"fragment": "HCl", "formula": "HCl", "covered_by": "Cl*, 3 in the cell, or 3.1 a nm²", "face": "CsCl-type RuSi(110)", "about": "Part of a network of reactions for the thermal atomic layer deposition of RuSi on itself. The slab was cut from the crystal at rev-vdW-DF2's lattice (a = 2.931 Å), and is 6.3 Å thick, with its lowest 50% of atoms held and Ru and Si outermost. In rev-vdW-DF2 it had the lowest surface energy of 8 endings of 5 low-index faces that aren't polar, each in its smallest cell, at chemical potentials midway between those of the film's equilibria with its two neighbouring solids. In rev-vdW-DF2's tests of this slab with Cl, CO and an adatom, a finer k-mesh than the energies' moved an energy of adsorption by up to 0.03 eV (1.5%), a wider cell (where the site was the same) by 0.02 eV (1.1%), and more held layers by 0.04 eV (2.2%), where the percentages are of those energies' mean size. The film is taken to be this form of the crystal, though it may grow in another, or be amorphous.", "method": "Plane-wave PAW DFT in our DFT code. rev-vdW-DF2 made the structures and vibrations, from starts that learned potentials proposed, and r²SCAN+rVV10, optB88-vdW and RPBE are single points on those structures. optB88-vdW is close kin to rev-vdW-DF2, so their agreement shows little. RPBE has no dispersion, so it binds large fragments too weakly, to the slab and to each other. A star marks what is adsorbed. Energies are electronic, with no zero-point energy unless they say so. PET-MAD ran with D3 dispersion. The slab is Ru32Si32, with its lowest 32 atoms held, in a cell of 0.97 nm² by 22.5 Å, with a dipole correction. Its k-mesh is 2×2 shifted for structures and 3×3 for energies, which are extrapolated from a Gaussian smearing of 0.2 eV. Each energy had a search for lower electronic states. rev-vdW-DF2's also tested for a magnet, and the other methods have spin only where it found one. In a bond or a structure the slab's atoms are marked (s) and the layer's (l), and z is from the slab's highest atom under the layer alone. Atoms count as bonded within 1.22 times the sum of their covalent radii plus 0.1 Å, and hollows of different stacking aren't told apart. Wavenumbers are with the slab held still, so by the reduced mass the stretch of a bond to one of its atoms is too low, by up to about half where that atom is much the lighter. The layer is held still too, so the stretch of a heavy atom's bond to one of its light atoms can be several times too low. The layer's copies are spectators, and whatever the equation names is added to them. Every structure has that same count, which stay whole on the slab but are arranged anew, and its energy is taken against the layer alone, as its own search arranged it, which needn't be the lowest way. What is added can squeeze the spectators into the rest of a small cell, which can cost more than on a wide face at this coverage. Only a metal atom that is added, bare or in a complex, may bond to spectators, and not if one of its ligands is their like. Any other bond to one counts as another species, and so as another step. Whether such a layer would form, or last at a process's temperature, isn't tested here.", "the_layer_alone_in_rev-vdW-DF2": {"copies_by_their_bonds": {"Cl to 2 Ru and 1 Si": 3}}, "known_errors": ["Against 9 binding energies of H, O and small molecules on Ru, Rh and Ir, derived from measurements, the mean absolute error was 0.33 eV (29% of the mean size) in rev-vdW-DF2, 0.49 (43%) in r²SCAN+rVV10, 0.33 (29%) in optB88-vdW and 0.29 (25%) in RPBE. In rev-vdW-DF2, all of them were too strong. RPBE's error is mostly that of NH₃ and two alkanes, which it binds too weakly or not at all. In rev-vdW-DF2, 7 differences between them of over 0.2 eV (0.61 on average) were 25% off, and 100% had the right sign. So rev-vdW-DF2 missed our pass mark (0.2 eV and 25%, with differences under 50% off and 85% right in sign). Trends between faces are barely tested. No measured case had a halogen, a precursor or a large ligand, or was on Mo or a compound.", "That check is of clean faces. Among spectators only two values were checked, water's binding among O on Ru and CO's barrier to burning among O on Rh (with 0.44 of a layer, against the measured 0.5), and the mean absolute error was 0.18 eV (20% of the mean size) in rev-vdW-DF2, 0.33 (37%) in r²SCAN+rVV10, 0.18 (21%) in optB88-vdW and 0.27 (30%) in RPBE. These are too few for a pass.", "A lower arrangement may exist. A fragment that is no step's reactant has seldom had such a start.", "Of 161 random states and tops on covered faces, a search twice as long from another seed found one lower by over 0.1 eV for 29 (18%), by 1.12 eV at most, and only a higher one for 25. It found one for 1 of the 2 that had none.", "In 14 random cases with no spin in the narrower cells, VASP's r²SCAN+rVV10 gave the saddles' heights over their two ends within 0.008 eV of this program's on average (1.0% of their mean size), and 0.04 eV at worst."], "search": "The learned potential PET-MAD relaxed 72 starts, and then 48 changes to the lowest. Some were set aside, as it bonded to a spectator (22 starts); it broke up (5 starts). Another learned potential relaxed the lowest again. DFT relaxed 5 of the proposed structures.", "reaction": "HCl(g) → HCl*", "its_energy_eV": {"covered": {"rev-vdW-DF2": -0.23, "r²SCAN+rVV10": -0.29, "optB88-vdW": -0.26, "RPBE": 0.28, "range": "0.57 eV, 215% of their mean size (0.06 eV without RPBE)", "signs": "differ, but only by RPBE's"}, "clean": {"rev-vdW-DF2": -0.25, "r²SCAN+rVV10": -0.33, "optB88-vdW": -0.25, "RPBE": 0.18}}, "rise_from_the_clean_face_eV": {"rev-vdW-DF2": 0.02, "r²SCAN+rVV10": 0.04, "optB88-vdW": -0.01, "RPBE": 0.1, "range": "0.11 eV, of values near zero (0.05 eV without RPBE)", "signs": "too near zero to tell"}, "in_rev-vdW-DF2": {"bonded": "Cl to 1 Ru", "bonded_on_the_clean_face": "Cl to 1 Ru", "bonds_to_the_slab_Å": {"Cl1–Ru(s)": [2.64]}, "own_bonds_Å": {"Cl1–H2": 1.31}, "bader_charge_e": 0.05, "bader_charges_e": {"Cl1": -0.24, "H2": 0.29}, "work_function_eV": {"the_layer_alone": 5.27, "with_it": 5.02}, "wavenumbers_cm-1": "56 72 120 181 355 2594", "to_the_nearest_spectators_Å": ["Cl1–Cl(l) 3.74", "Cl1–Cl(l) 3.77", "Cl1–Cl(l) 4.14"], "structure_Å": "Cl1 0.00 0.00 2.52; H2 0.73 1.08 2.47; Ru(s) -0.09 -0.10 -0.11; Cl(l) 1.82 -3.21 1.88; Cl(l) -3.66 0.70 1.92; Cl(l) -1.58 -3.79 2.01"}, "doubts": ["Some of these results are doubtful; see the notes after them."], "notes_on_the_results": {"doubts": ["In rev-vdW-DF2 3 of 5 starts of HCl* didn't stay as they were. The lowest of those bonded to a spectator, or changed or pushed off one, 0.33 eV below the given state, which may be short-lived."]}, "run_times": ["a search for a fragment's layers with the learned potential PET-MAD (80 atoms): 1,948 s on 16 vCPUs (AMD EPYC).", "anneals by molecular dynamics, and relaxations with a learned potential, and not DFT (67 atoms): 134 s on one shared H100.", "relaxations with a learned potential, and not DFT, 2 runs (67 to 69 atoms): 1 s each on one shared H100.", "rev-vdW-DF2 relaxation of a slab in our DFT code, 9 runs (67 to 69 atoms): 46 to 131 s each on 16 vCPUs (AMD EPYC, Intel Xeon).", "rev-vdW-DF2 single point on a slab in our DFT code, with a search for lower electronic states, 3 runs (67 to 69 atoms): 63 to 227 s each on 16 vCPUs (AMD EPYC, Intel Xeon).", "a search for a fragment's poses with the learned potential PET-MAD (66 atoms): 103 s on 16 vCPUs (AMD EPYC).", "a search for a fragment's poses among spectators with the learned potential PET-MAD (69 atoms): 292 s on 16 vCPUs (Intel Xeon).", "r²SCAN+rVV10 single point on a slab in our DFT code, with a search for lower electronic states, 2 runs (67 to 69 atoms): 62 to 127 s each on 16 vCPUs (AMD EPYC).", "optB88-vdW single point on a slab in our DFT code, with a search for lower electronic states, 2 runs (67 to 69 atoms): 45 to 105 s each on 16 vCPUs (AMD EPYC, Intel Xeon).", "RPBE single point on a slab in our DFT code, with a search for lower electronic states, 2 runs (67 to 69 atoms): 21 to 25 s each on 16 vCPUs (AMD EPYC).", "rev-vdW-DF2 force constants of an adsorbate by finite differences in our DFT code (69 atoms): 127 s on 16 vCPUs (AMD EPYC)."]}